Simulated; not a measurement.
{"formula": "MoO2Cl2·H2O", "space_group": "Pmn2_1", "property": "spin–orbit splittings at the band edges", "method": {"name": "r²SCAN with spin–orbit coupling", "program": "dft", "known_error": "In our tests on 11 semiconductors with no atom heavier than tellurium, r²SCAN's split-off energies were typically 5% under the measured ones (in Carrier and Wei, arXiv:cond-mat/0403409), while its gaps are usually too narrow, and its spin splittings have had only one test against measurement (Sakano et al., arXiv:1205.3005)."}, "notes": ["The bands, and so the gap, were made self-consistent with spin–orbit coupling, with no atom moved.", "Coordinates of k are in the reciprocal axes of the conventional cell.", "The remaining notes are on the crystal's structure and ground state.", "The gap in r²SCAN+rVV10 is typically 20 to 30% too narrow, by our tests."], "structure": {"cell": {"a": 9.088, "b": 3.864, "c": 6.831}, "sites": [["Mo", "2a", 0, 0.1929, 0], ["O", "2a", 0, 0.2403, 0.2435], ["O", "2a", 0, 0.2476, 0.6676], ["O", "2a", 0, 0.7458, 0.9695], ["H", "4b", 0.0858, 0.3271, 0.5963], ["Cl", "4b", 0.2504, 0.2696, 0.9376]], "relaxed_in": "r²SCAN+rVV10", "starting_structure": "a calculated one from the Materials Project"}, "values": {"r²SCAN_gap_without_the_coupling_eV": 2.64, "r²SCAN_gap_with_the_coupling_eV": 2.63, "valence_top_at": "zone-boundary point k = (0.5, 0.5, 0.5)", "conduction_bottom_at": "near k = (0.25, 0, 0)", "valence_spin_splitting_meV": 0, "valence_spin_splitting_coefficient_α_eV_Å": "under 0.05", "conduction_spin_splitting_meV": 5, "conduction_spin_splitting_coefficient_α_eV_Å": "under 0.05"}, "ground_state": {"method": "r²SCAN+rVV10", "program": "dft", "energy_above_hull_meV_per_atom": 0, "magnetic_order": "none"}, "notes_on_the_results": {"notes": ["Without the coupling, neither edge is a threefold level that lies clear of the other bands, so no split-off energy is given.", "Spins at the valence edge: the band's two branches lie within 1 meV of each other. Near the zone-boundary point k = (0.5, 0.5, 0.5) they have no splitting that is linear in k, or one with a coefficient under 0.05 eV Å. The fit gives about 0.010, which is too small to be resolved here.", "Spins at the conduction edge: the band's two branches lie 4.5 meV apart. The edge lies 0.173 Å⁻¹ from Γ, where time reversal makes them meet, and 1.0 meV lower than the band there. Near Γ they have no splitting that is linear in k, or one with a coefficient under 0.05 eV Å. The fit gives about 0.013, which is too small to be resolved here."]}, "run_times": {"this_property": ["r²SCAN single point, 2 runs (16 atoms): 9 s (40 k-points) and 20 s (168 k-points) on 4 vCPUs (AMD EPYC).", "r²SCAN single point with band energies (16 atoms, 40 k-points, bands at 74 k-points): 10 s on 16 vCPUs (AMD EPYC).", "r²SCAN single point with band energies (16 atoms, 40 k-points, bands at 38 k-points): 20 s on 4 vCPUs (AMD EPYC).", "r²SCAN+SOC single point with band energies (16 atoms, 40 k-points, with a search for the band edges over many further k-points): 54 s on 16 vCPUs (AMD EPYC).", "Together these used 20 vCPU-minutes."]}}